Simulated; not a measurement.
{"formula": "Ba3SrMo4O16", "space_group": "P1", "property": "surface energy and band edges", "of": {"face": "(0 0 1)", "terminations": ["Ba, with O at 0.22 Å and O at 0.45 Å beneath it as cut", "Sr, with O at 0.24 Å beneath it as cut"]}, "method": {"name": "r²SCAN on a slab, with HSE06 for the band edges that are marked so", "program": "dft", "known_error": "In our tests on ten faces, ionisation energies were on average 0.4 eV off in HSE06 and 0.8 in r²SCAN, and up to 1.1 and 1.7 too low (MgO), and seven faces' affinities 0.3 and 0.4 eV off on average, and up to 0.9 and 1.2; the surface energy is untested."}, "notes": ["The cut breaks 7.8 Ba–O (2.73 to 2.77 Å) and 7.8 Sr–O (2.62 to 2.66 Å) bonds per nm², for the two new faces together.", "The slab's two sides differ, so its energy and stress are their means, and any pair of numbers is in the order of the terminations.", "The slab is bare and stoichiometric. A learned potential (PET-OMat) chose its cut and starting positions, from which r²SCAN relaxed it, with its middle held. A reconstruction may have been missed.", "The remaining notes are on the crystal's structure and ground state.", "In a wide-gap oxide of Ti, V, Nb, Ta, Mo or W, the gap in r²SCAN is typically 0 to 15% below the measured edge of absorption, by our tests."], "structure": {"cell": {"a": 5.561, "b": 7.418, "c": 10.814, "alpha": 72.61, "beta": 75.07, "gamma": 68}, "sites": [["Ba", "1a", 0, 0, 0], ["Ba", "1a", 0.0032, 0.5022, 0.4957], ["Ba", "1a", 0.7504, 0.6244, 0.8725], ["Sr", "1a", 0.7507, 0.1268, 0.3742], ["Mo", "1a", 0.2505, 0.3705, 0.1279], ["Mo", "1a", 0.2509, 0.8815, 0.6182], ["Mo", "1a", 0.5009, 0.755, 0.2526], ["Mo", "1a", 0.5023, 0.2474, 0.743], ["O", "1a", 0.0366, 0.1095, 0.5401], ["O", "1a", 0.0513, 0.6073, 0.0522], ["O", "1a", 0.081, 0.1981, 0.1547], ["O", "1a", 0.1098, 0.6926, 0.6445], ["O", "1a", 0.1848, 0.8163, 0.3503], ["O", "1a", 0.19, 0.3037, 0.8444], ["O", "1a", 0.2941, 0.8854, 0.774], ["O", "1a", 0.3152, 0.3676, 0.2806], ["O", "1a", 0.461, 0.7572, 0.0948], ["O", "1a", 0.4605, 0.2431, 0.5867], ["O", "1a", 0.5539, 0.3141, 0.0201], ["O", "1a", 0.5649, 0.8333, 0.5175], ["O", "1a", 0.6545, 0.4285, 0.7215], ["O", "1a", 0.6596, 0.9318, 0.2333], ["O", "1a", 0.6961, 0.5156, 0.3288], ["O", "1a", 0.7055, 0.0152, 0.8218]], "relaxed_in": "r²SCAN", "starting_structure": "a calculated one from the Materials Project", "slab": {"atoms": 72, "thickness_A": 30.5, "surface_cell": {"a": 5.56, "b": 7.42, "gamma": 112.0}}}, "values": {"mean_surface_energy_J_per_m2": 0.57, "ionisation_energy_eV": [5.8, 6.28], "electron_affinity_eV": [1.39, 1.88], "ionisation_energy_hse06_eV": [6.55, 7.04], "electron_affinity_hse06_eV": [1.06, 1.56], "mean_tensile_surface_stress_averaged_over_directions_N_per_m": 0.0, "outer_atoms_move_out_from_slab_middle_A": [{"Ba": -0.19}, {"Sr": -0.38}]}, "ground_state": {"method": "r²SCAN", "program": "dft", "energy_above_hull_meV_per_atom": 5, "magnetic_order": "none"}, "notes_on_the_results": {"notes": ["Another cut of this face gives 0.54 J/m², as the mean of its two sides."]}, "run_times": {"this_property": ["The learned potential PET-OMat, first guess at the structure, which DFT may not use (24 atoms): 14 s on 4 vCPUs (Intel Xeon).", "The learned potential PET-OMat, screening and relaxations of candidate slabs, 3 runs (at most 128 atoms): from 2.4 min (1 face) to 11 min (20 faces) on 16 vCPUs, summing to 18 min.", "r²SCAN single point, 19 runs: from 16 s (24 atoms, 32 k-points) to 2.2 min (96 atoms, 8 k-points, cell with vacuum) on 16 vCPUs, summing to 15 min.", "r²SCAN relaxation in a fixed cell, 8 runs (cell with vacuum): from 37 s (48 atoms, 6 k-points, 6 steps) to 2.6 min (96 atoms, 6 k-points, 6 steps) on 16 vCPUs, summing to 10 min.", "r²SCAN single point with band energies, 4 runs (cell with vacuum): from 2.2 min (72 atoms, 8 k-points, bands at 22 k-points) to 4.8 min (96 atoms, 8 k-points, bands at 22 k-points) on 16 vCPUs (Intel Xeon), summing to 15 min.", "r²SCAN single point with band energies (24 atoms, 18 k-points, bands at 1 k-point): 26 s on 4 vCPUs (Intel Xeon).", "HSE06 single point with band energies (24 atoms, 18 k-points, bands at 3 k-points): 58 s on 16 vCPUs (Intel Xeon).", "HSE06 single point, 4 runs (cell with vacuum): from 1.7 min to 4.2 min (both of those: 48 atoms, 6 k-points) on 16 vCPUs (Intel Xeon), summing to 11 min.", "Together these used 18 vCPU-hours.", "These runs were for 4 cuts of its faces together."]}}